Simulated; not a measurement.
{"formula": "Mg3RuPd2In3", "space_group": "P-62m", "property": "relaxed structure and formation energy", "method": {"name": "r²SCAN", "program": "dft", "known_error": "On alloys and other crystals with few anions or none in our tests, it missed measured formation enthalpies by 0.05 eV per atom and volumes by 1.5% on average. Its competing phases and elements may have used any of our builds. Put on one zero, their energies agreed within 0.13 meV per atom in nine of ten, but about one magnetic run in fifty ended in another state."}, "notes": ["A learned potential took the relaxation's first steps, and DFT finished it. No distortion of lower symmetry was looked for, except any that an order of spins or orbitals brings, so the crystal may be unstable against one.", "The hull is built from a list of measured and predicted phases of these elements, in the same method. Most of those were relaxed by a learned potential and then loosely by DFT, which in a few left the potential's cell as it was.", "In our tests the cohesive energies of 22 transition metals missed by 0.4 eV per atom on average, and a compound carries its elements' errors in proportion.", "The states at the Fermi level are averaged over about 0.1 eV.", "Our list of phases has no other structure of this formula, so none was compared."], "structure": {"cell": {"a": 7.643, "c": 3.292}, "sites": [["Mg", "3f", 0.3854, 0, 0], ["Ru", "1a", 0, 0, 0], ["Pd", "2d", "1/3", "2/3", 0.5], ["In", "3g", 0.7189, 0, 0.5]], "relaxed_in": "r²SCAN", "before_relaxation": {"source": "a calculated one from the Alexandria database", "space_group": "P-62m", "cell": {"a": 7.715, "c": 3.306}, "sites": [["Mg", "3f", 0.384, 0, 0], ["Ru", "1a", 0, 0, 0], ["Pd", "2d", "1/3", "2/3", 0.5], ["In", "3g", 0.7182, 0, 0.5]]}}, "values": {"formation_energy_eV_per_atom": -0.379, "energy_above_hull_meV_per_atom": 64, "cohesive_energy_eV_per_atom": 3.36, "band_gap_eV": 0.0, "states_at_fermi_level_per_eV_per_atom": 0.35, "unenhanced_sommerfeld_coefficient_mJ_per_K2_per_mol_of_atoms": 0.83, "density_g_per_cm3": 7.29, "volume_Å3_per_atom": 18.5, "magnetic_order": "none", "dimensions_of_bonding": 3, "is_polar": false, "nearest_neighbours_Å": {"Ru–In": 2.71, "Pd–In": 2.77, "Mg–Pd": 2.89}, "neighbours": {"Mg": "4 Pd at 2.89 Å, 1 Ru at 2.95 Å, 6 In (2 at 3.03 and 4 at 3.11 Å) and 2 Mg at 3.29 Å", "Ru": "6 In at 2.71 Å and 3 Mg at 2.95 Å", "Pd": "3 In at 2.77 Å, 6 Mg at 2.89 Å and 2 Pd at 3.29 Å", "In": "2 Ru at 2.71 Å, 2 Pd at 2.77 Å, 6 Mg (2 at 3.03 and 4 at 3.11 Å) and 2 In at 3.29 Å"}, "shortest_distances_of_other_pairs_Å": {"Ru–Ru": 3.29}, "lowest_mixture_of_other_formulas": [{"formula": "RuIn3", "space_group": "P4_2/mnm", "share_of_atoms": 0.444, "formation_energy_eV_per_atom": -0.243, "structure_is_from": "the Materials Project"}, {"formula": "Mg2Pd", "space_group": "Fd-3m", "share_of_atoms": 0.333, "formation_energy_eV_per_atom": -0.528, "structure_is_from": "the Materials Project"}, {"formula": "MgPd", "space_group": "Pm-3m", "share_of_atoms": 0.222, "formation_energy_eV_per_atom": -0.717, "structure_is_from": "the Materials Project"}], "energy_above_that_mixture_meV_per_atom": 64}, "notes_on_the_results": {"notes": ["The formation energy is relative to hcp Mg, hcp Ru, fcc Pd (ferromagnetic in r²SCAN, unlike the real metal; the moments lower that metal by about 10 meV per Pd atom) and tetragonal In.", "No lower state came from starting with parallel or opposed spins."]}, "run_times": {"relaxation_and_ground_state": ["The learned potential PET-MAD, first guess at the structure, which DFT may not use (9 atoms): 12 s on 4 vCPUs (AMD EPYC).", "r²SCAN single point, 9 runs (9 atoms): from 10 s (396 k-points, light settings) to 24 s (275 k-points, spin-polarised, light settings) on 4 vCPUs, summing to 2.5 min.", "r²SCAN single point, 3 runs (18 atoms, spin-polarised, light settings): from 10 s (150 k-points) to 37 s (216 k-points) on 16 vCPUs, summing to 78 s.", "r²SCAN relaxation (9 atoms, 275 k-points, 4 steps): 18 s on 4 vCPUs (Intel Xeon).", "r²SCAN relaxation (9 atoms, 735 k-points, 4 steps): 13 s on 16 vCPUs (AMD EPYC).", "r²SCAN single point with band energies (9 atoms, 300 k-points, bands at 144 k-points): 10 s on 16 vCPUs (AMD EPYC).", "Together these used 39 vCPU-minutes."]}}